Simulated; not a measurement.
{"formula": "AgInSiSe4", "space_group": "I-4", "property": "orbital make-up of the electronic states", "method": {"name": "r²SCAN+rVV10, with Löwdin's projections of the states", "program": "our DFT code", "known_error": "In our tests on 61 crystals, our DFT code and VASP agreed within 0.05 eV on a centre and 1 point on a share nine times in ten, but another choice of orbitals often changes a share by 10 to 60% of itself, and typically moves a centre by 0.1 eV, or by 0.3 for an early metal's d and 0.7 for a metal's p."}, "notes": ["Our DFT code projects the states on free atoms' orbitals, made orthogonal by Löwdin's method, and our own script averages over energy, so counts and shares are approximate.", "A shell's centre is the mean energy of the middle 80% of its filled states, over all its element's atoms, and its marks are the means around their 10% and 90% points. Its count includes its share of the bonds, so a formally empty shell has one too.", "The shares of the highest filled and the lowest empty state are means over any states that are degenerate with them. Those within 0.3 eV can differ, since a flatter band nearby can outweigh that state.", "These states are calculated without spin–orbit coupling, which would split In 5p and Se 4p.", "The remaining notes are on the crystal's structure and ground state.", "r²SCAN+rVV10 puts Cu's and Ag's filled d levels too high, so such a compound's gap is typically 0.6 to 1.1 eV too narrow, and can close."], "caution": "Some of these results are doubtful; see the notes after them.", "structure": {"cell": {"a": 6.045, "c": 10.284}, "sites": [["Ag", "2a", 0, 0, 0], ["In", "2b", 0, 0, 0.5], ["Si", "2c", 0, 0.5, 0.25], ["Se", "8g", 0.234, 0.2617, 0.3536]], "relaxed_in": "r²SCAN+rVV10", "starting_structure": "a calculated one from the Alexandria database"}, "values": {"filled_shells": {"Ag 4d": {"electrons_per_atom": 9.8, "centre_eV": -2.86, "lower_mark_eV": -3.9, "upper_mark_eV": -0.9}, "In 5s": {"electrons_per_atom": 1.0, "centre_eV": -5.98, "lower_mark_eV": -12.2, "upper_mark_eV": -3.0}, "In 5p": {"electrons_per_atom": 1.6, "centre_eV": null, "lower_mark_eV": null, "upper_mark_eV": -1.1}, "Si 3p": {"electrons_per_atom": 2.3, "centre_eV": null, "lower_mark_eV": null, "upper_mark_eV": -2.3}, "Se 4p": {"electrons_per_atom": 4.5, "centre_eV": -2.46, "lower_mark_eV": -5.4, "upper_mark_eV": -0.4}}, "shares_within_0.3_eV_of_the_valence_band_top_percent": {"Se 4p": 78, "Ag 4d": 17, "In 5p": 1, "Si 3p": 1, "the rest": 3}, "shares_within_0.3_eV_of_the_conduction_band_bottom_percent": {"Se 4p": 28, "In 5s": 25, "In 5p": 1, "Ag 4d": 1, "the rest": 44}, "shares_of_the_highest_filled_state_percent": {"Se 4p": 80, "Ag 4d": 14, "In 5p": 3, "the rest": 3}, "shares_of_the_lowest_empty_state_percent": {"In 5s": 25, "Se 4p": 24, "Ag 4d": 1, "the rest": 50}}, "ground_state": {"method": "r²SCAN+rVV10", "program": "our DFT code", "energy_above_hull_meV_per_atom": 12, "magnetic_order": "none"}, "notes_on_the_results": {"notes": ["Part of In 5p lies far down, among the s bands, which pull its lower mark down to −13.2 eV, and can pull its centre too, which comes out at −5.13 eV, so neither is given as a value.", "Part of Si 3p lies far down, among the s bands, which pull its lower mark down to −12.8 eV, and can pull its centre too, which comes out at −5.85 eV, so neither is given as a value.", "Energies are from the valence-band top, and states are counted down to −12 eV, or −17 for In 5s, In 5p, Si 3p and Se 4p. A shell may have gaps between its marks, so its centre is a mean and needn't be a level. Weight in a distant band can pull a mark far out, and the centre too.", "The rest of the states lies in shells that aren't named, such as most elements' outer s, or in no orbital, as between the atoms. At the conduction-band bottom it is so large that the named shells are a poor description. Most metals' empty p shells aren't projected on, so their neighbours' counts and shares take in part of that weight."]}, "run_times": {"this_property": ["Our DFT code, r²SCAN+rVV10 single point with density of states (7 atoms, 5×5×5 k-mesh, 11×11×11 k-mesh for the density of states): 23 s on 16 vCPUs (AMD EPYC)."]}}